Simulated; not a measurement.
{"conductor": "Cu (fcc)", "grain_boundary": "asymmetric 52.2° boundary (3 -4 0)/(2 -11 10) (Σ75)", "guest": "S", "series": ["S at the asymmetric 52.2° boundary (3 -4 0)/(2 -11 10) (Σ75) of Cu (fcc)", "2.09 guests per nm² at the asymmetric 52.2° boundary (3 -4 0)/(2 -11 10) (Σ75) of Cu (fcc)"], "method_of_the_energies": "Plane-wave PAW DFT in our DFT code, at 0 K, without vibrations or spin–orbit coupling. The periodic cell has 251 atoms, and two boundaries about 15 Å apart, which an inversion makes alike. r²SCAN relaxed its atoms (to 0.015 eV/Å, on a coarser mesh, and without the program's test for saddles) and its third vector. The energies are single points on a mesh of 20 k-points in the whole zone, in a single layer along the normal, with a Gaussian smearing of 0.15 eV extrapolated to none, and with the search for lower electronic states on. Those in PBEsol and RPBE are on r²SCAN's structures, scaled evenly to each method's own bulk volume. The plane waves fade out smoothly around 540 eV in r²SCAN, 510 eV in PBEsol and 510 eV in RPBE. The segregation energy is the mean cost of moving a guest to the boundary from the perfect crystal, so a negative one favours the boundary. In the perfect crystal the guest has the lowest of 3 forms that r²SCAN relaxed, in holes that a learned potential proposed or in an atom's place. That cell is fixed, and has 144 sites and 78 k-points. Any of the host's atoms that are gained or lost count at the bulk's energy. The clean boundary has the same cutoffs and k-points.", "method_of_the_resistance": "Landauer transmission at zero bias between two semi-infinite perfect crystals, from plane-wave PAW DFT in our DFT code, in r²SCAN, PBEsol and LAK (the meta-GGA of Lebeda, Aschebrock and Kümmel), all on one structure. The junction's potential comes from a slab of 379 atoms, with about 15 Å or more of each crystal, k-points that span 38 Å or more, a Gaussian smearing of 0.1 eV and no search for lower electronic states. Each crystal's potential comes from a bulk run of its own. The plane waves fade out smoothly around 540 eV in r²SCAN, 510 eV in PBEsol and 570 eV in LAK. The conductance per area, G, is averaged over the electrons' energies at 300 K, with the atoms at rest, and is summed over 62 inequivalent k-points in r²SCAN, on a fixed mesh of 12×10. With G₁ and G₂ the perfect crystals' ballistic conductances, the specific resistance is 1/G − (1/G₁ + 1/G₂)/2, a formula that takes the arriving electrons' directions to be randomised. 1 fΩ m² is 10⁻¹⁵ Ω m². The junction is one boundary of the periodic cell, cut midway to the next on each side, and not relaxed again. The program's second, refined self-consistent run was left out.", "structure_found_by": "The clean boundary is the lowest that r²SCAN relaxed after a search on learned potentials. Each of its repeats was given 2 guests. 2 independent searches, and one more from their best, made 3,582 trials on the learned NEP89 and PET-MAD-XS, many with annealing, that varied the guests' places and the host's atoms. The learned PET-MAD ranked the best, and another learned potential annealed the lowest again. r²SCAN relaxed 8 candidates, and this is the lowest that ended soundly, as the relaxation's mesh ranked them. No larger repeat was tried, and the search kept the boundary to a layer about 10 Å thick. The host could rebuild, so the added resistance includes any change of the host's own form, and the segregation energy any gain that the clean boundary's search had missed.", "tests": "For three lone O and C atoms at such boundaries in Ru and Cu, finer meshes at the boundary changed the segregation energy by at most 0.025 eV (2.5%). A finer sum over k-points, with 15 Å of each crystal in place of 11, changed the added resistance by at most 3% of itself. Thicker grains weren't tested with a guest. Without one, grains about 1.7 times as thick changed the resistance by 7% in MoSi2, by 4% in Cu and by under 2% in seven other conductors. On 15 ordered grain boundaries in 11 conductors, 25 Å of each crystal in the slab changed the resistance by at most 0.5%. As a second code, SIESTA with TBtrans repeated 21 of our smaller general boundaries and faults in PBEsol, on the same structures and by the same formula. Of those, 9 had guests, and all were drawn at random. Our DFT code's whole resistance differed from SIESTA's by a median 0.9%, and by at most 19%.", "lab_check": "We found no usable measurement of what a known amount of an impurity adds to a boundary's resistance. On elemental metals' clean boundaries this method missed its lab check, as in earlier studies, since real polycrystals resisted up to several times as much. These energies haven't been compared with measurements.", "geometry": {"chosen": "At random, from the boundaries with unlike planes on the two sides that fit a small periodic cell, are turned by over 15° and lie over 10° from a symmetric one, leaving out those near Σ3 to Σ11. It stands for a general boundary, but isn't a draw from a real film's.", "lower grain": {"plane": "(3 -4 0)", "along_x": "[4 3 1]"}, "upper grain": {"plane": "(2 -11 10)", "along_x": "[5 0 -1]"}, "disorientation_deg": 52.2, "that_smallest_equivalent_rotation's_axis_from_the_boundary's_normal_deg": 90, "sigma": 75, "largest_strain_of_either_grain_in_the_plane_percent": 0.0, "r²SCAN_lattice_constants_A": [3.576, 3.576, 3.576]}, "doubts": ["Some of these results are doubtful; see the notes after them."], "guests_per_nm2": 2.09, "segregation_energy_eV": {"r²SCAN": -1.15, "PBEsol": -1.04, "RPBE": -0.96}, "resistance": {"r²SCAN": {"specific_resistance_fOhm_m2": 0.418, "conductance_per_fOhm_m2": 0.7846, "perfect_crystal's_ballistic_conductance_per_fOhm_m2": 1.17, "percent_of_channels_reflected": 32.8, "percent_that_must_reflect_for_want_of_a_channel_at_the_same_wavevector_of_this_cell": 3.0, "change_in_the_resistance_on_every_other_k_point_percent": -0.5}, "PBEsol": {"specific_resistance_fOhm_m2": 0.405, "conductance_per_fOhm_m2": 0.7934, "perfect_crystal's_ballistic_conductance_per_fOhm_m2": 1.17, "percent_of_channels_reflected": 32.1, "percent_that_must_reflect_for_want_of_a_channel_at_the_same_wavevector_of_this_cell": 3.0, "change_in_the_resistance_on_every_other_k_point_percent": -0.6}, "LAK": {"specific_resistance_fOhm_m2": 0.434, "conductance_per_fOhm_m2": 0.7746, "perfect_crystal's_ballistic_conductance_per_fOhm_m2": 1.17, "percent_of_channels_reflected": 33.6, "percent_that_must_reflect_for_want_of_a_channel_at_the_same_wavevector_of_this_cell": 3.0, "change_in_the_resistance_on_every_other_k_point_percent": -0.7}}, "its_range_across_methods_as_percent_of_their_mean": 6.8, "resistivity_that_one_such_boundary_across_a_line_every_10_nm_would_add_uOhm_cm": {"r²SCAN": 4.18, "PBEsol": 4.05, "LAK": 4.34}, "the_clean_boundary": {"r²SCAN_energy_J_m2": 0.93, "specific_resistance_fOhm_m2": {"r²SCAN": 0.196, "PBEsol": 0.195, "LAK": 0.202}}, "added_resistance": {"fOhm_m2": {"r²SCAN": 0.223, "PBEsol": 0.21, "LAK": 0.232}, "as_percent_of_the_clean": {"r²SCAN": 113.6, "PBEsol": 107.5, "LAK": 114.9}, "agreement": "Every method has the resistance rise.", "fOhm_m2_on_every_other_k_point": {"r²SCAN": 0.218, "PBEsol": 0.205, "LAK": 0.227}}, "the_boundary": {"about": "In r²SCAN, against the perfect crystal with as many atoms. An atom is disturbed if its dozen or so nearest neighbours lie, as a root mean square, over 0.25 Å from their places on either side. Those counts, the distances and the holes are of the host's atoms alone. A guest's neighbours reach to 1.25 times its shortest bond to another element, allowing for the atoms' sizes.", "guests": [{"height_over_the_boundary's_plane_A": 0.5, "neighbours_A": [["Cu", 2.28], ["Cu", 2.33], ["Cu", 2.33], ["Cu", 2.35], ["Cu", 2.41], ["Cu", 2.53], ["Cu", 2.72], ["Cu", 2.74]], "Voronoi_volume_A3": 12.9, "Bader_charge_e": -0.77}, {"height_over_the_boundary's_plane_A": 0.1, "neighbours_A": [["Cu", 2.25], ["Cu", 2.28], ["Cu", 2.29], ["Cu", 2.31], ["Cu", 2.44], ["Cu", 2.53], ["Cu", 2.55], ["Cu", 2.59]], "Voronoi_volume_A3": 11.8, "Bader_charge_e": -0.81}], "the_guest_in_the_bulk": {"sort": "in an atom's place", "neighbours_A": [["Cu", 2.55], ["Cu", 2.56], ["Cu", 2.56], ["Cu", 2.56], ["Cu", 2.56], ["Cu", 2.56], ["Cu", 2.56], ["Cu", 2.57], ["Cu", 2.57], ["Cu", 2.57], ["Cu", 2.57], ["Cu", 2.57]], "Voronoi_volume_A3": 11.9, "Bader_charge_e": -0.75}, "host's_atoms_gained_by_each_repeat": -1, "with_the_guests": {"repeat's_area_A2": 95.9, "excess_volume_A3_per_A2": 0.54, "disturbed_atoms_per_nm2": 40.7, "thickness_of_their_layer_A": 7.0, "change_in_pairs_within_3.05_A_per_nm2": {"Cu–Cu": -26.1}, "shortest_distances_A": {"Cu–Cu": {"here": 2.32, "in_the_bulk": 2.53}}, "roomiest_hole's_distance_to_its_atoms_A": {"here": 2.34, "in_the_bulk": 1.79}}, "clean": {"repeat's_area_A2": 95.9, "excess_volume_A3_per_A2": 0.21, "disturbed_atoms_per_nm2": 38.6, "thickness_of_their_layer_A": 5.9, "change_in_pairs_within_3.05_A_per_nm2": {"Cu–Cu": -10.4}, "shortest_distances_A": {"Cu–Cu": {"here": 2.29, "in_the_bulk": 2.53}}, "roomiest_hole's_distance_to_its_atoms_A": {"here": 2.0, "in_the_bulk": 1.79}}}, "structure": {"repeat_in_the_plane_A": [[9.1162, 0.0, 0.0], [2.1037, 10.5187, 0.0]], "lower_crystal": {"fills_the_heights_below_A": -0.179, "vectors_A": [[0.7012, 3.5062, 0.0], [-8.415, 3.5062, 0.0], [-2.4544, 0.4909, 0.3576]], "atoms_A": [["Cu", 9.817, 3.506, 0.0]]}, "atoms_between_A": [["Cu", 1.407, 7.021, -0.001], ["Cu", 0.0, 0.0, 0.0], ["Cu", 0.697, 3.498, 0.001], ["Cu", 8.069, 7.512, 0.344], ["Cu", 7.363, 3.989, 0.362], ["Cu", 6.66, 0.491, 0.369], ["Cu", 5.613, 8.002, 0.709], ["Cu", 4.202, 0.981, 0.71], ["Cu", 4.906, 4.478, 0.718], ["Cu", 3.16, 8.492, 1.058], ["Cu", 2.451, 4.98, 1.06], ["Cu", 1.747, 1.462, 1.08], ["Cu", 9.817, 8.986, 1.427], ["Cu", 9.118, 5.47, 1.435], ["Cu", 8.412, 1.947, 1.45], ["Cu", 6.662, 5.956, 1.76], ["Cu", 7.363, 9.477, 1.794], ["Cu", 5.96, 2.444, 1.802], ["Cu", 4.215, 6.454, 2.133], ["Cu", 4.909, 9.961, 2.139], ["Cu", 3.491, 2.933, 2.158], ["Cu", 1.755, 6.959, 2.488], ["Cu", 1.043, 3.427, 2.489], ["Cu", 2.449, 10.439, 2.516], ["Cu", 8.415, 7.447, 2.828], ["Cu", 7.722, 3.904, 2.863], ["Cu", 7.007, 0.414, 2.892], ["Cu", 5.247, 4.402, 3.2], ["Cu", 5.967, 7.931, 3.212], ["Cu", 4.551, 0.915, 3.212], ["Cu", 2.806, 4.924, 3.544], ["Cu", 3.512, 8.422, 3.553], ["Cu", 2.087, 1.376, 3.595], ["Cu", 9.475, 5.411, 3.933], ["Cu", 10.16, 8.916, 3.948], ["Cu", 8.761, 1.858, 3.974], ["Cu", 7.004, 5.877, 4.193], ["Cu", 7.703, 9.4, 4.308], ["Cu", 6.319, 2.374, 4.328], ["Cu", 4.591, 6.401, 4.641], ["Cu", 5.247, 9.874, 4.643], ["Cu", 3.835, 2.869, 4.669], ["Cu", 1.39, 3.376, 4.938], ["Cu", 2.125, 6.901, 4.974], ["Cu", 2.771, 10.336, 5.074], ["Cu", 8.738, 7.363, 5.294], ["Cu", 8.101, 3.847, 5.383], ["Cu", 7.333, 0.321, 5.458], ["Cu", 5.577, 4.326, 5.684], ["Cu", 4.868, 0.849, 5.688], ["Cu", 6.302, 7.875, 5.764], ["Cu", 3.192, 4.896, 5.995], ["Cu", 3.831, 8.318, 6.045], ["Cu", 2.441, 1.293, 6.088], ["Cu", 9.054, 1.816, 6.456], ["Cu", 9.954, 5.496, 6.479], ["Cu", 10.404, 8.698, 6.508], ["Cu", 7.274, 5.774, 6.558], ["Cu", 6.604, 2.344, 6.836], ["Cu", 8.006, 9.299, 6.862], ["Cu", 5.43, 9.793, 7.162], ["Cu", 4.925, 6.319, 7.189], ["Cu", 4.164, 2.873, 7.229], ["Cu", 1.763, 3.336, 7.286], ["Cu", 2.963, 10.024, 7.649], ["Cu", 8.686, 7.157, 7.779], ["Cu", 8.621, 4.17, 7.944], ["Cu", 7.522, 0.286, 8.046], ["Cu", 5.062, 0.669, 8.05], ["Cu", 2.835, 7.447, 8.064], ["Cu", 3.199, 4.989, 8.389], ["Cu", 6.443, 8.0, 8.447], ["S", 0.586, 1.535, 8.658], ["Cu", 2.861, 1.287, 8.797], ["Cu", 6.761, 5.617, 8.892], ["S", 6.773, 3.213, 8.992], ["Cu", 10.04, 8.645, 9.045], ["Cu", 10.235, 6.005, 9.206], ["Cu", 4.407, 9.145, 9.426], ["Cu", 1.52, 3.578, 9.614], ["Cu", 4.637, 6.653, 9.67], ["Cu", 7.901, 9.69, 9.847], ["Cu", 4.925, 4.184, 9.899], ["Cu", 5.358, 1.695, 10.104], ["Cu", 8.201, 7.2, 10.181], ["Cu", 2.264, 10.247, 10.373], ["Cu", 8.524, 4.704, 10.441], ["Cu", 2.577, 7.7, 10.583], ["Cu", 8.766, 2.212, 10.586], ["Cu", 2.902, 5.194, 10.853], ["Cu", 3.644, 0.177, 10.916], ["Cu", 3.285, 2.674, 11.005], ["Cu", 6.094, 8.213, 11.013], ["Cu", 6.394, 5.746, 11.337], ["Cu", 7.117, 0.656, 11.493], ["Cu", 9.61, 8.743, 11.522], ["Cu", 6.735, 3.227, 11.524], ["Cu", 9.943, 6.24, 11.744], ["Cu", 1.528, 1.226, 11.955], ["Cu", 3.99, 9.248, 11.959], ["Cu", 1.147, 3.725, 12.005], ["Cu", 4.307, 6.749, 12.189], ["Cu", 4.647, 4.244, 12.418], ["Cu", 7.479, 9.733, 12.473], ["Cu", 5.012, 1.715, 12.54], ["Cu", 7.841, 7.266, 12.655], ["Cu", 8.156, 4.765, 12.891], ["Cu", 11.012, 10.274, 12.951], ["Cu", 8.506, 2.242, 13.008], ["Cu", 2.231, 7.776, 13.106], ["Cu", 2.554, 5.277, 13.346], ["Cu", 3.256, 0.253, 13.475], ["Cu", 2.901, 2.761, 13.488], ["Cu", 5.726, 8.279, 13.547], ["Cu", 6.058, 5.787, 13.8], ["Cu", 6.398, 3.276, 13.98], ["Cu", 6.773, 0.767, 14.007], ["Cu", 9.251, 8.803, 14.041], ["Cu", 9.578, 6.301, 14.238], ["Cu", 0.793, 3.795, 14.463], ["Cu", 1.161, 1.295, 14.501], ["Cu", 3.625, 9.308, 14.518], ["Cu", 3.969, 6.811, 14.69], ["Cu", 4.296, 4.306, 14.905], ["Cu", 7.122, 9.823, 15.001], ["Cu", 4.645, 1.799, 15.024], ["Cu", 7.479, 7.328, 15.144]], "upper_crystal": {"fills_the_heights_above_A": 15.258, "vectors_A": [[9.1162, 0.0, 0.0], [2.1037, 10.5187, 0.0], [0.3506, -2.5011, 0.1192]], "atoms_A": [["Cu", 7.469, 7.322, 15.199]]}}, "notes_on_the_results": {"doubts": ["The host has changed its form, which the added resistance includes. With the guests taken out again, r²SCAN relaxes it to 0.30 eV a repeat above the clean form, where it has 0.2 fΩ m² against the clean form's 0.196."]}, "run_times": ["search for the boundary's low forms, on the learned potentials NEP89, PET-MAD-XS and PET-MAD, 3 runs: 4,188 to 4,340 s each on 32 vCPUs (AMD EPYC).", "anneals by molecular dynamics, and relaxations with a learned potential, and not DFT (251 atoms): 720 s on one shared H100.", "r²SCAN relaxation of a form of the boundary, in our DFT code, 8 runs (251 to 253 atoms): 16 to 26 s each on one H100.", "r²SCAN single points of the grains' perfect crystals, in our DFT code, 2 runs (1 atoms): 8 to 14 s each on one H200.", "r²SCAN relaxation of the clean boundary, in our DFT code (249 atoms): 11 s on one H200.", "relaxations of the guest in the perfect crystal's holes, on the learned potential PET-MAD (145 atoms): 203 s on 32 vCPUs (AMD EPYC).", "r²SCAN relaxation of the guest in the perfect crystal, in our DFT code, 3 runs (144 to 145 atoms): 15 to 19 s each on one H200.", "r²SCAN single point of the perfect supercell, in our DFT code (144 atoms): 45 s on 16 vCPUs (AMD EPYC).", "r²SCAN single point of the guest in the perfect crystal, in our DFT code (144 atoms): 100 s on one H200.", "r²SCAN single point of the perfect supercell, in our DFT code (144 atoms): 127 s on one H200.", "PBEsol relaxation of the bulk, in our DFT code (1 atoms): 6 s on 16 vCPUs (AMD EPYC).", "PBEsol single point of the guest in the perfect crystal, in our DFT code (144 atoms): 51 s on one H200.", "PBEsol single point of the perfect supercell, in our DFT code (144 atoms): 35 s on one H200.", "RPBE relaxation of the bulk, in our DFT code (1 atoms): 6 s on 16 vCPUs (AMD EPYC).", "RPBE single point of the guest in the perfect crystal, in our DFT code (144 atoms): 71 s on one H200.", "RPBE single point of the perfect supercell, in our DFT code (144 atoms): 41 s on one H200.", "r²SCAN single point of the bicrystal with its guests, in our DFT code (251 atoms): 101 s on one H100.", "PBEsol single point of the bicrystal with its guests, in our DFT code (251 atoms): 46 s on one H100.", "PBEsol single points of the grains' perfect crystals, in our DFT code (1 atoms): 14 s on one H200.", "RPBE single point of the bicrystal with its guests, in our DFT code (251 atoms): 69 s on one H100.", "RPBE single points of the grains' perfect crystals, in our DFT code (1 atoms): 12 s on one H200.", "r²SCAN single point of the bicrystal, in our DFT code (249 atoms): 128 s on one H200.", "PBEsol single point of the bicrystal, in our DFT code (249 atoms): 43 s on one H200.", "RPBE single point of the bicrystal, in our DFT code (249 atoms): 45 s on one H200.", "r²SCAN transmission in our DFT code, 2 runs (377 to 379 atoms): 267 to 281 s each on one H100.", "PBEsol transmission in our DFT code (379 atoms): 246 s on one H100.", "LAK transmission in our DFT code (379 atoms): 329 s on one H100.", "r²SCAN transmission in our DFT code (378 atoms): 236 s on one H200.", "PBEsol transmission in our DFT code (378 atoms): 226 s on one H200.", "LAK transmission in our DFT code (378 atoms): 264 s on one H200.", "r²SCAN relaxation of the boundary with its guests taken out again, in our DFT code (247 atoms): 22 s on one H100."]}